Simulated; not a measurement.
{"formula": "Cu2CoMn3(PO4)6", "space_group": "P1", "property": "magnetic ground state among collinear orders", "method": {"name": "r²SCAN+U (U = 2.3 eV on Co and 1.7 eV on Mn)", "program": "dft", "known_error": "On oxides and halides with a U in our tests, it told rightly whether a magnet has a net moment or is an antiferromagnet in 158 of 184, missed measured ordered moments by 0.3 μB on average, and gave an order to 10 of 11 that really have none. Its competing phases and elements may have used any of our builds. Put on one zero, their energies agreed within 0.13 meV per atom in nine of ten, but about one magnetic run in fifty ended in another state."}, "notes": ["The moments are spins alone, and a site's is that within a sphere whose radius is about 0.4 of its atom's shortest bond.", "A label such as Cu1 counts that element's sites, in the structure's order.", "r²SCAN binds monovalent Cu in oxides too weakly against divalent Cu and the metal, by about 0.1 eV for each Cu atom in our test against measurement. So it makes Cu₂O unstable against CuO and Cu, though the real one is stable.", "With a U, an order of the d orbitals can distort a crystal far more than it really does."], "caution": "Some of these results are doubtful; see the notes after them.", "values": {"magnetic_order": "ferrimagnetic", "kind_of_order_is_decided_in_this_method": false, "net_moment_μB_per_formula_unit": 2.0, "magnetisation_T": 0.056, "site_moments_μB": {"Cu1": 0.74, "Cu2": 0.72, "Co": 3.04, "Mn1": -3.26, "Mn2": 2.54, "Mn3": -2.55, "O23": 0.07, "O4": 0.06, "O8": 0.12, "O20": 0.04, "O16": 0.05, "O18": 0.07, "O22": 0.07, "O14": 0.05, "O5": 0.04, "O1": 0.1, "O21": 0.12, "O6": 0.09}, "list_of_orders_from_another_structure_or_filling": [{"order": "spins opposed in none of the Cu–Mn pairs at 2.89 Å, none of the Co–Cu pairs at 2.91 Å, all of the Co–Mn pairs at 4.39 Å and all of the Mn–Mn pairs at 4.40 Å", "energy_meV_per_magnetic_atom": -8.7}, {"order": "spins opposed in none of the Cu–Mn pairs at 2.89 Å, all of the Co–Cu pairs at 2.91 Å, none of the Co–Mn pairs at 4.39 Å and none of the Mn–Mn pairs at 4.40 Å", "energy_meV_per_magnetic_atom": -5.1}, {"order": "spins opposed in all of the Cu–Mn pairs at 2.89 Å, none of the Co–Cu pairs at 2.91 Å, all of the Co–Mn pairs at 4.39 Å and none of the Mn–Mn pairs at 4.40 Å", "energy_meV_per_magnetic_atom": -4.6}, {"order": "parallel spins", "energy_meV_per_magnetic_atom": 0}]}, "structure": {"cell": {"a": 8.168, "b": 8.273, "c": 8.439, "alpha": 117.64, "beta": 92.27, "gamma": 118.37}, "sites": [["Cu", "1a", 0, 0, 0], ["Cu", "1a", 0.4921, 0.9881, 0.4851], ["Co", "1a", 0.135, 0.7073, 0.8462], ["Mn", "1a", 0.3595, 0.2864, 0.6419], ["Mn", "1a", 0.636, 0.7094, 0.3473], ["Mn", "1a", 0.8555, 0.2807, 0.1349], ["P", "1a", 0.0349, 0.7791, 0.2393], ["P", "1a", 0.2475, 0.5076, 0.4556], ["P", "1a", 0.4476, 0.2166, 0.964], ["P", "1a", 0.5504, 0.7904, 0.0316], ["P", "1a", 0.7433, 0.4782, 0.5212], ["P", "1a", 0.9485, 0.1978, 0.7397], ["O", "1a", 0.0426, 0.8214, 0.0788], ["O", "1a", 0.0879, 0.3331, 0.2556], ["O", "1a", 0.1099, 0.1687, 0.6838], ["O", "1a", 0.1937, 0.6382, 0.6092], ["O", "1a", 0.2355, 0.941, 0.3995], ["O", "1a", 0.2438, 0.0373, 0.9419], ["O", "1a", 0.3048, 0.3753, 0.4914], ["O", "1a", 0.382, 0.813, 0.9921], ["O", "1a", 0.414, 0.6836, 0.4285], ["O", "1a", 0.4458, 0.1928, 0.7717], ["O", "1a", 0.4874, 0.4368, 0.1202], ["O", "1a", 0.5311, 0.5882, 0.8777], ["O", "1a", 0.5623, 0.8182, 0.2272], ["O", "1a", 0.5796, 0.2923, 0.5358], ["O", "1a", 0.6062, 0.1806, 0.0062], ["O", "1a", 0.6691, 0.5968, 0.4792], ["O", "1a", 0.7456, 0.0132, 0.5716], ["O", "1a", 0.7566, 0.9846, 0.0645], ["O", "1a", 0.8112, 0.3645, 0.3652], ["O", "1a", 0.8788, 0.8105, 0.3162], ["O", "1a", 0.9042, 0.6586, 0.7153], ["O", "1a", 0.9296, 0.1624, 0.9078], ["O", "1a", 0.9787, 0.4125, 0.7943], ["O", "1a", 0.9829, 0.5468, 0.1598]], "relaxed_in": "r²SCAN+U (U = 2.3 eV on Co and 1.7 eV on Mn)", "starting_structure": "a calculated one from the Alexandria database"}, "ground_state": {"method": "r²SCAN+U", "program": "dft", "energy_above_hull_meV_per_atom": 57}, "notes_on_the_results": {"notes": ["By their coarse meshes of k-points, the list's energies can be several meV off.", "The runs in the list of orders had another structure, spin state or filling of the orbitals than the ground state, so their energies don't measure the coupling of its spins.", "The crystal's relaxation began in space group R3 with 36 atoms in the primitive cell, and didn't keep that symmetry.", "Spins are parallel out to 2.87 Å, and opposed in all of the Cu1–Mn3 pairs at 2.89 Å and in none of the Co–Cu1 pairs at 2.92 Å.", "This is the lowest state found from 73 collinear starts. The list's distances and energies, per Cu or Co or Mn atom, are from rougher runs with fewer k-points, on one structure from earlier in the search, far from the final one. The order that ends lowest has all of Cu–Mn at 2.89 Å, none of Co–Cu at 2.91 Å, all of Co–Mn at 4.39 Å and all of Mn–Mn at 4.40 Å opposed. With the two compared states relaxed and with the full k-points, this state lies 5.9 meV per Cu or Co or Mn atom below the state whose large Cu, Co and Mn spins are parallel. The order that is lowest in the list ends 4.3 meV per Cu or Co or Mn atom above this one. The list leaves out further states, from −4.5 up. In the list, the states at −8.7, −4.6 and 0 are metals.", "Parallel spins gain 83 meV per Cu or Co or Mn atom on leaving the crystal's symmetry, under which the electrons share a degenerate level's orbitals equally. That comes from filling some of those orbitals rather than others, together with the distortion, and mostly from the filling if the atoms hardly move. The comparison of the orders allows for it.", "The electrons with a U may settle in several states, and this is the lowest that a search found in this cell. The orbitals with a U have less symmetry than the starting structure, and the atoms were free to follow. A run that starts from free atoms' orbitals, with high parallel spins, ends instead in a metal. That lies 6 meV per atom above the lowest state that a search of the orbitals finds, with both on a starting guess that a learned potential had relaxed and DFT hadn't.", "The crystal has moments on Cu, which has no U, and in our tests on such compounds the gap in r²SCAN+U was typically a third of HSE06's."]}}